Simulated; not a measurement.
{"series": "Wet etching of Si(NH₂)₂F–NHSiH₃, with 2 further water molecules", "what_changes": "the etchant", "about": "These values are gathered from the members' own records, and the series may have further members that aren't given here. A pair of members is compared in the methods that have both. The methods disagree on it if two put it in opposite orders, each by more than any stated margin, and it's otherwise too close to tell if one is within that margin. Signs are counted likewise. A percentage is null where the mean size is within the margin. Agreement between methods doesn't show that they're right.", "quantities": [{"quantity": "the free-energy barrier at 25 °C, in kJ/mol, as the largest rise from the separate reactants, their complex or an intermediate", "methods_and_checks": ["Each cluster is a free molecule, whose name gives the bond that breaks after a dash, or as atoms 1 and 2 of its SMILES, and one step's rate isn't a film's etch rate. The functionals' values are def2-TZVPD single points by PySCF 2.15.1, in SMD water unless another continuum is named, on B3LYP-D4's structures, which a learned potential proposed, and with B3LYP-D4's vibrations. Any CCSD(T) is Psi4 1.11's DLPNO, with MP2's correction to the basis limit and ωB97M-V's solvation. The separate reactants are the cluster alone, and the etchant with its waters, each at 1 mol/L but for water, which is pure. Every method's barrier is along the path whose top is the lowest found by ωB97M-V, though it may start from a minimum beside that path, and every method's highest free energy is on that same path, which needn't be the lowest by the other methods. These calculations missed their check against measurements. ωB97M-V's barriers are 13 kJ/mol (17%) off on average for molecules in water, and order 49 of 53 clearly different pairs rightly, but its differences are about as far off as the measured ones are large. Against films' etch rates it's 27 kJ/mol (30%) off for Si, Ge and their compounds, and 44 (54%) too low for metals' oxides. It orders only 24 of 35 clear pairs of films rightly, and wrongly makes nitride faster than silica in dilute HF, and Ge slower than Si in H₂O₂.", {"for": ["OH⁻", "H₃O⁺ (hydrolysis)"], "about": "Water's own path also runs in such a bath, so a barrier above water's doesn't mean that this etchant slows the step."}]}, {"quantity": "the path's highest free energy above the separate reactants at 25 °C, in kJ/mol", "methods_and_checks": ["Each cluster is a free molecule, whose name gives the bond that breaks after a dash, or as atoms 1 and 2 of its SMILES, and one step's rate isn't a film's etch rate. The functionals' values are def2-TZVPD single points by PySCF 2.15.1, in SMD water unless another continuum is named, on B3LYP-D4's structures, which a learned potential proposed, and with B3LYP-D4's vibrations. Any CCSD(T) is Psi4 1.11's DLPNO, with MP2's correction to the basis limit and ωB97M-V's solvation. The separate reactants are the cluster alone, and the etchant with its waters, each at 1 mol/L but for water, which is pure. Every method's barrier is along the path whose top is the lowest found by ωB97M-V, though it may start from a minimum beside that path, and every method's highest free energy is on that same path, which needn't be the lowest by the other methods. These calculations missed their check against measurements. ωB97M-V's barriers are 13 kJ/mol (17%) off on average for molecules in water, and order 49 of 53 clearly different pairs rightly, but its differences are about as far off as the measured ones are large. Against films' etch rates it's 27 kJ/mol (30%) off for Si, Ge and their compounds, and 44 (54%) too low for metals' oxides. It orders only 24 of 35 clear pairs of films rightly, and wrongly makes nitride faster than silica in dilute HF, and Ge slower than Si in H₂O₂.", {"for": ["OH⁻", "H₃O⁺ (hydrolysis)"], "about": "Water's own path also runs in such a bath, so a barrier above water's doesn't mean that this etchant slows the step."}], "members": [{"member": "water", "ωB97M-V": 67.5, "PBE0-D3(BJ)": 55.4, "r²SCAN-D4": 42.5, "LC-ωPBE-D3(BJ)": 62.3, "CCSD(T)": 80.4, "ωB97M-V in C-PCM": 69.2}, {"member": "OH⁻", "ωB97M-V": 49.4, "PBE0-D3(BJ)": 53.8, "r²SCAN-D4": 46.5, "LC-ωPBE-D3(BJ)": 57.3, "CCSD(T)": 53.4, "ωB97M-V in C-PCM": 45.4}, {"member": "H₃O⁺ (hydrolysis)", "ωB97M-V": -6.8, "PBE0-D3(BJ)": -4.8, "r²SCAN-D4": -3.8, "LC-ωPBE-D3(BJ)": -4.9, "CCSD(T)": -7.7, "ωB97M-V in C-PCM": -15.4}, {"member": "HF", "ωB97M-V": 22.7, "PBE0-D3(BJ)": 24.3, "r²SCAN-D4": 16.6, "LC-ωPBE-D3(BJ)": 22.9, "CCSD(T)": 28.6, "ωB97M-V in C-PCM": 36.0}, {"member": "F⁻", "ωB97M-V": 71.4, "PBE0-D3(BJ)": 73.9, "r²SCAN-D4": 68.8, "LC-ωPBE-D3(BJ)": 77.4, "CCSD(T)": 78.5, "ωB97M-V in C-PCM": 62.6}, {"member": "HF₂⁻", "ωB97M-V": 56.3, "PBE0-D3(BJ)": 56.2, "r²SCAN-D4": 50.3, "LC-ωPBE-D3(BJ)": 61.5, "CCSD(T)": 61.7, "ωB97M-V in C-PCM": 57.6}, {"member": "H₃PO₄", "ωB97M-V": 10.3, "PBE0-D3(BJ)": 6.2, "r²SCAN-D4": 4.1, "LC-ωPBE-D3(BJ)": 8.1, "ωB97M-V in C-PCM": 15.5}], "agreement": {"margin": 4.0, "all methods": {"on_each_member's_sign": {"agree": 6, "disagree": 0, "too_close_to_tell": 1}, "on_each_pair's_order": {"agree": 17, "disagree": 2, "too_close_to_tell": 2}}, "PBE0-D3(BJ) against ωB97M-V": {"on_each_member's_sign": {"agree": 7, "disagree": 0}, "on_each_pair's_order": {"agree": 17, "disagree": 0, "too_close_to_tell": 4}, "mean_difference": -0.829, "mean_absolute_difference_as_percent_of_the_mean_size": 9.4, "mean_absolute_difference_in_changes_between_members_as_percent_of_their_mean_size": 16.9}, "r²SCAN-D4 against ωB97M-V": {"on_each_member's_sign": {"agree": 6, "disagree": 0, "too_close_to_tell": 1}, "on_each_pair's_order": {"agree": 17, "disagree": 1, "too_close_to_tell": 3}, "mean_difference": -6.54, "mean_absolute_difference_as_percent_of_the_mean_size": 18.2, "mean_absolute_difference_in_changes_between_members_as_percent_of_their_mean_size": 24.7}, "LC-ωPBE-D3(BJ) against ωB97M-V": {"on_each_member's_sign": {"agree": 7, "disagree": 0}, "on_each_pair's_order": {"agree": 19, "disagree": 0, "too_close_to_tell": 2}, "mean_difference": 1.97, "mean_absolute_difference_as_percent_of_the_mean_size": 10.1, "mean_absolute_difference_in_changes_between_members_as_percent_of_their_mean_size": 15.9}, "ωB97M-V in C-PCM against ωB97M-V": {"on_each_member's_sign": {"agree": 7, "disagree": 0}, "on_each_pair's_order": {"agree": 20, "disagree": 0, "too_close_to_tell": 1}, "mean_difference": 0.0143, "mean_absolute_difference_as_percent_of_the_mean_size": 15.1, "mean_absolute_difference_in_changes_between_members_as_percent_of_their_mean_size": 26.0}, "CCSD(T) against ωB97M-V": {"on_each_member's_sign": {"agree": 6, "disagree": 0}, "on_each_pair's_order": {"agree": 14, "disagree": 0, "too_close_to_tell": 1}, "mean_difference": 5.73, "mean_absolute_difference_as_percent_of_the_mean_size": 13.2, "mean_absolute_difference_in_changes_between_members_as_percent_of_their_mean_size": 14.8}}}, {"quantity": "the free energy of the whole reaction with the neutral reagent, between separate molecules with no explicit water at 25 °C, in kJ/mol", "methods_and_checks": ["Each cluster is a free molecule, whose name gives the bond that breaks after a dash, or as atoms 1 and 2 of its SMILES, and one step's rate isn't a film's etch rate. The functionals' values are def2-TZVPD single points by PySCF 2.15.1, in SMD water unless another continuum is named, on B3LYP-D4's structures, which a learned potential proposed, and with B3LYP-D4's vibrations. Any CCSD(T) is Psi4 1.11's DLPNO, with MP2's correction to the basis limit and ωB97M-V's solvation. The separate reactants are the cluster alone, and the etchant with its waters, each at 1 mol/L but for water, which is pure.", "Against eight measured equilibria, ωB97M-V's net reactions are 28 kJ/mol (109%) too favourable for the four in which HF replaces a borate's OH, and 6 (47%) off on average for the rest.", {"for": ["HF"], "about": "Against the NBS tables (Wagman et al., J. Phys. Chem. Ref. Data 11, Suppl. 2, 1982), ωB97M-V in SMD hydrates a lone HF 14 kJ/mol (43%) too weakly, and a water 4 kJ/mol (16%) too strongly, which by itself makes the side with HF too high."}], "members": [{"member": "water", "ωB97M-V": -39.7, "PBE0-D3(BJ)": -36.4, "r²SCAN-D4": -41.8, "LC-ωPBE-D3(BJ)": -35.8, "CCSD(T)": -38.2, "ωB97M-V in C-PCM": -43.9}, {"member": "HF", "ωB97M-V": -77.1, "PBE0-D3(BJ)": -72.6, "r²SCAN-D4": -81.5, "LC-ωPBE-D3(BJ)": -72.2, "CCSD(T)": -76.4, "ωB97M-V in C-PCM": -78.3}, {"member": "H₃PO₄", "note": "The form of N[Si](N)(F)OP(=O)(O)O that is used has NH₃(Si) and O(P) in place of the named form's NH₂(Si) and OH(P), since none was found that is clearly lower by ωB97M-V.", "ωB97M-V": -40.1, "PBE0-D3(BJ)": -42.3, "r²SCAN-D4": -47.0, "LC-ωPBE-D3(BJ)": -41.7, "CCSD(T)": -40.8, "ωB97M-V in C-PCM": -34.5}], "agreement": {"margin": 4.0, "all methods": {"on_each_member's_sign": {"agree": 3, "disagree": 0}, "on_each_pair's_order": {"agree": 2, "disagree": 1}}, "PBE0-D3(BJ) against ωB97M-V": {"on_each_member's_sign": {"agree": 3, "disagree": 0}, "on_each_pair's_order": {"agree": 2, "disagree": 0, "too_close_to_tell": 1}, "mean_difference": 1.87, "mean_absolute_difference_as_percent_of_the_mean_size": 6.4, "mean_absolute_difference_in_changes_between_members_as_percent_of_their_mean_size": 17.9}, "r²SCAN-D4 against ωB97M-V": {"on_each_member's_sign": {"agree": 3, "disagree": 0}, "on_each_pair's_order": {"agree": 2, "disagree": 0, "too_close_to_tell": 1}, "mean_difference": -4.47, "mean_absolute_difference_as_percent_of_the_mean_size": 8.5, "mean_absolute_difference_in_changes_between_members_as_percent_of_their_mean_size": 12.8}, "LC-ωPBE-D3(BJ) against ωB97M-V": {"on_each_member's_sign": {"agree": 3, "disagree": 0}, "on_each_pair's_order": {"agree": 2, "disagree": 0, "too_close_to_tell": 1}, "mean_difference": 2.4, "mean_absolute_difference_as_percent_of_the_mean_size": 6.6, "mean_absolute_difference_in_changes_between_members_as_percent_of_their_mean_size": 17.4}, "CCSD(T) against ωB97M-V": {"on_each_member's_sign": {"agree": 3, "disagree": 0}, "on_each_pair's_order": {"agree": 2, "disagree": 0, "too_close_to_tell": 1}, "mean_difference": 0.5, "mean_absolute_difference_as_percent_of_the_mean_size": 1.8, "mean_absolute_difference_in_changes_between_members_as_percent_of_their_mean_size": 5.9}, "ωB97M-V in C-PCM against ωB97M-V": {"on_each_member's_sign": {"agree": 3, "disagree": 0}, "on_each_pair's_order": {"agree": 2, "disagree": 0, "too_close_to_tell": 1}, "mean_difference": 0.0667, "mean_absolute_difference_as_percent_of_the_mean_size": 7.0, "mean_absolute_difference_in_changes_between_members_as_percent_of_their_mean_size": 26.2}}}]}